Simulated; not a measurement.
{"property": "core-level binding energies and their shifts (XPS)", "surface": "bare Ta(110)", "species": "NO (nitric oxide), after a reaction on the surface. It is split into N (bonded to the surface's Ta) and O (bonded to the surface's Ta). Within the adsorbate 1 N–O bond opened.", "structure_from": "r²SCAN+rVV10 in our DFT code relaxed it, after a search with a learned potential. That search was for the whole adsorbate and met this product on the way, so other products may lie lower, and the barrier to it wasn't calculated. In that functional it lies at -9.92 eV from the clean slab and the free adsorbate.", "series": ["Core levels of the products of the adsorption of light diatomic gases on bare Ta(110), changing the molecule", "Core levels of the products of the adsorption of NO on the close-packed faces of bare metals, changing the metal"], "slab": "The slab was cut from the bulk crystal, with 4 atomic layers. The lowest 2 are held at the bulk's places. Here its cell has 64 Ta, N and O in all, on 1.23 nm², which makes 0.81 of the added species per nm².", "definition": "A binding energy is the energy that takes one electron out of that atom's core shell, with the other electrons relaxed and the nuclei held, as in the main line of an X-ray photoelectron spectrum (XPS). It counts from the Fermi level. For a shift from a gas, the clean face's work function is added. A shift is this line less the other, so that a positive one is a higher binding energy. Its initial-state part is the change in the depth of the shell's Kohn–Sham level without a hole, and its final-state part is the rest, which is negative where the hole is better screened. Satellites, multiplets and vibrations are left out.", "method": "Plane-wave PAW DFT in VASP 6.6.1, in r²SCAN, RPBE and PBEsol, all on that one structure, with a cutoff of 450 eV, real-space projectors, Gaussian smearing of 0.15 eV, a shifted 3×3 mesh, and the Coulomb kernel cut off across the vacuum. The PAW files are Ta_pv, N_GW and O. Each energy is the difference of two self-consistent total energies, with and without the hole (ΔSCF). The hole is spherical and has no spin, and the rest of the core is frozen. The runs have no spin. The electron goes to the Fermi level. Our own classical correction, for a charge and its mirror image with the calculated dipole, takes out the repulsion of the hole's periodic images. Charges are Bader's, from critic2, and count the hole's own. They're only a rough guide to a shift, since a hole makes its atom's basin swell, and the border between two atoms of one element moves easily. So a species' gain of Bader electrons overstates what the hole draws from the slab, most of all where its atom is bonded to the surface. A bond here is a distance within about 0.4 Å of the sum of two covalent radii.", "scale": "The calculation gives only differences, so each functional is made to match one measured line of each element, which no shift depends on: O 1s at 539.9 eV in H2O gas (as given by Ozaki et al., 2016); N 1s at 405.52 eV in NH3 gas (as given by Jana and Herbert, 2023); Ta 4f7/2 at 21.6 eV from the Fermi level in tantalum (as given by the X-Ray Data Booklet).", "known_errors": "Our lab check was on faces of metals, clean and with atoms or small molecules. r²SCAN missed 19 measured shifts of the substrate's own top atoms by 0.07 eV on average, or 20% of their mean size (RPBE by 0.06 eV and PBEsol by 0.06 eV), and by 0.1 at most, and had the right sign in 15 of the 15 of 0.2 eV or more. It missed 34 binding energies by 0.20 eV on average, or 0.05% (RPBE by 0.26 eV and PBEsol by 0.27 eV), and by 0.7 at most. In a change of those from one species or surface to another it missed by 0.29 eV, or 23% of the changes' mean size. That met our own marks. On the molecules by which we chose the PAW files, r²SCAN's shifts differed on average from those of all-electron PySCF, whose whole core relaxes, by 0.03 eV for O (2%; 8 molecules; 0.05 eV in the final-state part alone), 0.04 eV for N (1%; 8 molecules; 0.02 eV in the final-state part alone) and 0.19 eV for Ta (6%; 3 molecules; 0.07 eV in the final-state part alone). In tests on Al, Cu or Ru, a line moved by 0.02 eV on average and 0.07 at most with the holes twice as far apart, at the same coverage (6 holes, in PBEsol); by 0.01 eV on average and 0.02 at most with a finer k-mesh (6 holes, in PBEsol); by 0.04 eV on average and 0.14 at most with a cutoff of 600 eV and exact projectors (6 holes, in r²SCAN). At the top of a tall species the holes' distance moved one by 0.11 eV. No thicker slab of a metal was tested. No shift of a surface species from a free molecule was checked against measurements, and such a one also has the error of the face's vacuum level. The lines are for this coverage, and include the field of the species in the other cells. In three PBEsol tests outside metals, a quarter of the coverage moved a line by 0.14 to 0.37 eV, or 14 to 27% of the species' change to the vacuum level. A line also depends on its structure: bonds 0.02 Å shorter moved one molecule's Hf 4f by 0.22 eV.", "not_calculated": "The lines of 1 further sort of atom in or beside the species.", "substrate": {"about": "Its own lines are of a hole in a supercell of 64 atoms of the bulk crystal, at the slab's calculated lattice. The scales' crystals have lattices of their own, so even a pure metal's line can differ a little from the one that sets its scale.", "binding_energy_eV": {"Ta 4f7/2": {"r²SCAN": 21.57, "RPBE": 21.57, "PBEsol": 21.57}}, "clean_face's_work_function_eV": {"r²SCAN": 4.89, "RPBE": 4.66, "PBEsol": 4.88}, "work_function_with_the_species_in_r²SCAN_eV": 4.7}, "lines": [{"line": "O 1s", "atom": "O1", "which_is": "O, bonded to 3 Ta of the surface", "atoms_like_it_with_itself": 1, "bond_lengths_ang": {"surface Ta": [1.99, 2.04, 2.08]}, "height_over_the_clean_face's_outermost_heavy_atom_ang": 1.2, "binding_energy_eV": {"r²SCAN": 530.59, "RPBE": 530.62, "PBEsol": 530.79}, "shifts": [{"from": "free H2O's O bonded to 2 H", "eV": {"r²SCAN": -4.42, "RPBE": -4.62, "PBEsol": -4.22}, "initial-state_part_in_r²SCAN_eV": 1.33, "final-state_part_in_r²SCAN_eV": -5.75}], "in_r²SCAN": {"bader_charge_without_and_with_the_hole_e": [-1.24, -0.8], "species'_gain_of_bader_electrons_with_the_hole": 0.56, "correction_for_the_hole's_images_already_included_eV": 0.0}}, {"line": "N 1s", "atom": "N2", "which_is": "N, bonded to 5 Ta of the surface", "atoms_like_it_with_itself": 1, "bond_lengths_ang": {"surface Ta": [2.01, 2.01, 2.22, 2.25, 2.41]}, "height_over_the_clean_face's_outermost_heavy_atom_ang": 0.2, "binding_energy_eV": {"r²SCAN": 397.1, "RPBE": 397.2, "PBEsol": 397.41}, "shifts": [{"from": "free NH3's N bonded to 3 H", "eV": {"r²SCAN": -3.54, "RPBE": -3.66, "PBEsol": -3.22}, "initial-state_part_in_r²SCAN_eV": 1.72, "final-state_part_in_r²SCAN_eV": -5.26}], "in_r²SCAN": {"bader_charge_without_and_with_the_hole_e": [-1.69, -1.4], "species'_gain_of_bader_electrons_with_the_hole": 0.7, "correction_for_the_hole's_images_already_included_eV": 0.0}}, {"line": "Ta 4f7/2", "atom": "Ta3", "which_is": "surface Ta bonded to 9 Ta, and to O and N of the species", "atoms_like_it_with_itself": 1, "bond_lengths_ang": {"Ta": "2.76 to 3.38", "species O": [1.99], "species N": [2.01]}, "height_over_the_clean_face's_outermost_heavy_atom_ang": 0.2, "binding_energy_eV": {"r²SCAN": 22.45, "RPBE": 22.35, "PBEsol": 22.34}, "shifts": [{"from": "the substrate's own line", "eV": {"r²SCAN": 0.88, "RPBE": 0.79, "PBEsol": 0.77}, "initial-state_part_in_r²SCAN_eV": 0.85, "final-state_part_in_r²SCAN_eV": 0.03}], "in_r²SCAN": {"bader_charge_without_and_with_the_hole_e": [0.79, 0.19], "correction_for_the_hole's_images_already_included_eV": 0.0}}, {"line": "Ta 4f7/2", "atom": "Ta4", "which_is": "surface Ta bonded to 14 Ta, and to N of the species", "atoms_like_it_with_itself": 1, "bond_lengths_ang": {"Ta": "2.84 to 3.36", "species N": [2.41]}, "height_over_the_clean_face's_outermost_heavy_atom_ang": -2.2, "binding_energy_eV": {"r²SCAN": 22.02, "RPBE": 21.99, "PBEsol": 21.98}, "shifts": [{"from": "the substrate's own line", "eV": {"r²SCAN": 0.46, "RPBE": 0.42, "PBEsol": 0.41}, "initial-state_part_in_r²SCAN_eV": 0.46, "final-state_part_in_r²SCAN_eV": 0.0}], "in_r²SCAN": {"bader_charge_without_and_with_the_hole_e": [0.32, -0.56], "correction_for_the_hole's_images_already_included_eV": 0.0}}, {"line": "Ta 4f7/2", "atom": "Ta5", "which_is": "surface Ta bonded to 10 Ta, and to N of the species", "atoms_like_it_with_itself": 2, "bond_lengths_ang": {"Ta": "2.76 to 3.36", "species N": [2.22]}, "height_over_the_clean_face's_outermost_heavy_atom_ang": 0.0, "binding_energy_eV": {"r²SCAN": 22.26, "RPBE": 22.21, "PBEsol": 22.22}, "shifts": [{"from": "the substrate's own line", "eV": {"r²SCAN": 0.69, "RPBE": 0.65, "PBEsol": 0.65}, "initial-state_part_in_r²SCAN_eV": 0.82, "final-state_part_in_r²SCAN_eV": -0.13}], "in_r²SCAN": {"bader_charge_without_and_with_the_hole_e": [0.27, -0.41], "correction_for_the_hole's_images_already_included_eV": 0.0}}, {"line": "Ta 4f7/2", "atom": "Ta6", "which_is": "surface Ta bonded to 9 Ta, and to N of the species", "atoms_like_it_with_itself": 1, "bond_lengths_ang": {"Ta": "2.72 to 3.29", "species N": [2.01]}, "height_over_the_clean_face's_outermost_heavy_atom_ang": 0.1, "binding_energy_eV": {"r²SCAN": 22.08, "RPBE": 22.02, "PBEsol": 22.02}, "shifts": [{"from": "the substrate's own line", "eV": {"r²SCAN": 0.51, "RPBE": 0.45, "PBEsol": 0.45}, "initial-state_part_in_r²SCAN_eV": 0.56, "final-state_part_in_r²SCAN_eV": -0.05}], "in_r²SCAN": {"bader_charge_without_and_with_the_hole_e": [0.34, -0.31], "correction_for_the_hole's_images_already_included_eV": 0.0}}], "agreement_of_the_functionals": {"shifts_whose_sign_they_agree_on": 6, "shifts_whose_sign_they_disagree_on": 0, "their_mean_span": "0.18 eV, or 10% of the shifts' mean size"}, "clean_face's_top_atoms'_binding_energies_in_r²SCAN_eV": ["Ta bonded to 10 Ta, 0.0 Å deep: 21.91", "Ta bonded to 14 Ta, 2.2 Å deep: 21.58"], "structure": {"about": "In Å, with z along the outward normal. The atoms with lines are numbered, and the rest of the species and the slab's nearest atoms follow.", "cell_ang": [[11.41, 0.0, 0.0], [-3.803, 10.757, 0.0], [0.0, 0.0, 19.0]], "atoms": ["O1 0.00 0.00 0.00", "N2 2.72 2.36 -0.96", "Ta3 1.51 0.76 -1.05", "Ta4 2.71 2.37 -3.37", "Ta5 4.51 1.07 -1.23", "Ta6 3.87 4.01 -1.12", "Ta -0.22 -1.70 -1.10", "Ta -1.36 1.10 -1.13", "Ta 0.90 3.66 -1.24", "Ta 6.57 3.73 -1.18", "Ta 4.65 5.11 -3.50", "Ta 2.68 6.48 -1.20", "Ta 0.76 -0.37 -3.45", "Ta 3.63 -0.32 -3.44", "Ta 5.56 2.40 -3.44", "Ta 2.79 -1.75 -1.25", "Ta 7.33 1.03 -1.16", "Ta 1.79 5.06 -3.44", "Ta -0.16 2.34 -3.40", "Ta 3.66 3.71 -5.76", "Ta 1.76 1.02 -5.76", "Ta 5.56 -1.66 -1.18", "Ta 5.62 6.45 -1.20", "Ta 6.47 -0.31 -3.44", "Ta 0.81 3.71 -5.76", "Ta 4.61 1.02 -5.76"]}, "run_times": ["the ground state of a slab in VASP, in PBEsol and then RPBE and then r²SCAN (66 atoms): 1,169 s on 16 vCPUs (AMD EPYC).", "a core hole of a slab in VASP, in PBEsol and then RPBE and then r²SCAN, 6 runs (66 atoms): 1,733 to 4,038 s each on 16 vCPUs (AMD EPYC, Intel Xeon)."]}